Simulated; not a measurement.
{"formula": "ScNb2Pd9", "space_group": "P4/mmm", "property": "magnetic ground state among collinear orders", "method": {"name": "r²SCAN", "program": "dft", "known_error": "On metals with no moment on V to Ni or in an f shell in our tests, it told rightly whether a magnet has a net moment or is an antiferromagnet in 4 of 7, gave moments to 7 of 18 that have no magnetic order, and made weak magnets' moments several times too large. Its competing phases and elements may have used any of our builds. Put on one zero, their energies agreed within 0.13 meV per atom in nine of ten, but about one magnetic run in fifty ended in another state."}, "notes": ["The moments are spins alone, and a site's is that within a sphere whose radius is about 0.4 of its atom's shortest bond.", "A label such as Pd2 counts that element's sites, in the structure's order.", "The polarisation is averaged over about 0.1 eV."], "caution": "Some of these results are doubtful; see the notes after them.", "structure": {"cell": {"a": 3.943, "c": 11.908}, "sites": [["Sc", "1a", 0, 0, 0], ["Nb", "2g", 0, 0, 0.3308], ["Pd", "1c", 0.5, 0.5, 0], ["Pd", "2e", 0, 0.5, 0.5], ["Pd", "2h", 0.5, 0.5, 0.3361], ["Pd", "4i", 0, 0.5, 0.1713]], "relaxed_in": "r²SCAN", "starting_structure": "a calculated one from the Alexandria database"}, "values": {"magnetic_order": "ferromagnetic", "kind_of_order_is_decided_in_this_method": false, "net_moment_μB_per_formula_unit": 1.16, "magnetisation_T": 0.073, "site_moments_μB": {"Nb": 0.39, "Pd2": 0.04}, "spin_polarisation_at_fermi_level_percent": 74, "list_of_orders": [{"order": "parallel spins", "energy_meV_per_magnetic_atom": 0}, {"order": "spins opposed in none of the Nb–Nb pairs at 3.94 Å, none at 4.03 Å and all at 7.88 Å", "energy_meV_per_magnetic_atom": 2.6}, {"order": "spins opposed in all of the Nb–Nb pairs at 3.94 Å, all at 4.03 Å and all at 7.88 Å", "energy_meV_per_magnetic_atom": 3.1}, {"order": "spins opposed in all of the Nb–Nb pairs at 3.94 Å, all at 4.03 Å and none at 7.88 Å", "energy_meV_per_magnetic_atom": 3.8}]}, "ground_state": {"method": "r²SCAN", "program": "dft", "energy_above_hull_meV_per_atom": 60}, "notes_on_the_results": {"notes": ["By their coarse meshes of k-points, the list's energies can be several meV off.", "The magnetic order is undecided, since the lowest states are too close to rank with confidence. One of them has opposed spins and no net moment, and the values are for another. DFT often gives a metal weak moments that the real one lacks, so this one's may not be real.", "This is the lowest state found from 14 collinear starts. The list's distances and energies, per Nb, are from rougher runs with fewer k-points, on the structure relaxed from parallel spins. With the full k-points, and relaxed only where that promised a gain, the best other state lies 1.5 meV per Nb higher. The list leaves out further states, from +5.6 up."]}}